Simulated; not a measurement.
{"formula": "Nb2Cu2GeSi", "space_group": "P4mm", "property": "optical response and colour of a metal", "method": {"name": "r²SCAN", "program": "dft", "known_error": "In our tests on 21 metals, its reflectance near 633 nm missed the measured one by 4 percentage points in the median, but by 19 to 28 in copper, TiN and AuAl₂, and in an earlier test by 38 in VN."}, "notes": ["The spectrum is that of independent particles, without local fields or spin–orbit coupling. The free electrons' damping isn't calculated, but taken as 0.1 eV. The transitions between bands are smeared by 0.1 eV, and their lifetimes, which would smooth peaks and dips, are left out.", "A reflectance is a flat surface's at normal incidence, and the colour is that of its mirror reflection in daylight. They and ε are means over polarisations. The film is free-standing and has that mean ε, and the sunlight is AM1.5G. The sphere is far smaller than the wavelength, and a value for a range is a mean over photon energy. The dip is the lowest clear local minimum from 390 to 750 nm, and its place is only rough.", "r²SCAN puts the filled d bands of Cu too high, so any transitions from them begin too low, in a true metal by some tenths of an eV.", "The lowest plasmon is taken as the first energy at which ε₁ rises through zero with an ε₂ under 2, or under 5 if that zero is sharp. The strongest peak of energy loss can lie far higher. Over 8 eV ε₁ often grazes zero, so the plasmon can be many eV wide, and another zero could have counted. Its energy hasn't been tested against measurement."], "values": {"unscreened_plasma_energy_of_free_electrons_eV": 2.47, "polarisation_of_plasmon_and_onset": "none, as they are those of the mean ε", "lowest_plasmon_eV": 19.35, "interband_onset_eV": null, "reflectance_percent": {"450 nm": 52, "550 nm": 49, "633 nm": 53, "650 nm": 53}, "permittivity_at_633_nm": {"ε1": 4.6, "ε2": 23}, "dip_in_reflectance": {"wavelength_nm": 520, "reflectance_percent": 47}, "interband_ε2": {"0.5 eV": 55, "0.75 eV": 49, "1 eV": 40, "1.25 eV": 35, "1.5 eV": 25, "2 eV": 22, "3 eV": 18, "5 eV": 9.3}, "colour_CIELAB": {"L*": 76, "a*": 4, "b*": -1, "C*": 4}, "sunlight_absorbed_by_an_opaque_piece_percent": 45, "daylight_through_a_10_nm_film_percent": 23, "width_of_hyperbolic_range_eV": 0.0, "absorption_of_a_small_sphere_in_water_um2_per_um3": {"400 to 700 nm": 12, "700 to 1350 nm": 4.5}, "mean_interband_ε2_from_800_to_2500_nm": 40}, "structure": {"cell": {"a": 3.587, "c": 6.683}, "sites": [["Nb", "1a", 0, 0, 0], ["Nb", "1b", 0.5, 0.5, 0.2713], ["Cu", "2c", 0.5, 0, 0.6479], ["Ge", "1a", 0, 0, 0.3981], ["Si", "1b", 0.5, 0.5, 0.8813]], "relaxed_in": "r²SCAN", "starting_structure": "a calculated one from the Open Quantum Materials Database"}, "ground_state": {"method": "r²SCAN", "program": "dft", "energy_above_hull_meV_per_atom": 0, "magnetic_order": "none"}, "notes_on_the_results": {"notes": ["The mean ε₁ first rises through zero at 0.29 eV, but with an ε₂ of 83 that is too damped to count as a plasmon. The lowest zero that is sharp, or has little loss, is the plasmon at 19.35 eV.", "Up to 8 eV, the mean ε₂ of the transitions between bands has a local peak of 14 at 4.5 eV. It is already over 1 at 0.3 eV, the lowest energy that is looked at, so no onset is given. A clear window, in which it stays under 1 just above the plasmon, is looked for only where the plasmon lies under 5 eV.", "At 633 nm, depending on the polarisation, it reflects 52% across c and 54% along c, a contrast of 2 points.", "The absorption of a small sphere of it in water has no strong, clear peak between 0.5 and 5 eV, but rises to 51 μm² per μm³ by 5 eV. The sphere's plasmon needs ε₁ near −3.5 and a small ε₂.", "From 4.51 eV to 6.32 eV, ε₁ is negative for one polarisation and positive for another, and that is the widest of several such stretches. But to count as hyperbolic it has to be larger in size than ε₂ in both, and no such range is 0.05 eV wide. Within that stretch it comes nearest at 4.96 eV, where ε is −1.8 + 9.3i across c and 1.8 + 9.2i along c."]}, "run_times": {"this_property": ["r²SCAN single point with independent-particle optics (6 atoms, 720 k-points, 180-point k-mesh for the optics, 80 bands, k·p interpolation between the k-points): 47 s on 4 vCPUs (AMD EPYC)."]}}